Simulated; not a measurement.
{"formula": "Sr4CrRuO8", "space_group": "Cmmm", "property": "dielectric response", "method": {"name": "r²SCAN+U (U = 1 eV on Cr) finite displacements for the vibrations and the Born charges, by forces and Berry phases, and HSE06 perturbation theory for the electronic permittivity, at 0 K, in its magnetic order", "program": "dft", "known_error": "In our tests of this method on magnetic insulators in which HSE06 gave a value, most of them with a U, the electronic permittivity was typically 5% from the measured one (12 crystals, whose mean errors reached 10%), and the static one typically 7% (15, many measured at room temperature, whose mean errors reached 21%), but no tested crystal had a moment on a 4d or 5d metal."}, "notes": ["Perturbation theory here doesn't take r²SCAN with spin, so the electronic permittivity is HSE06's, on the same structure.", "The indices and the reflectance, at normal incidence, hold well below the gap and above the vibrations, and the polarisability is by Clausius and Mossotti's relation. A single permittivity is a mean over directions, and the single index and the reflectance follow from the mean electronic permittivity. The principal indices are listed lowest first, and the birefringence is their spread.", "Tensors have x along a and y in the plane of a and b, and a Born tensor is that of the atom at its site's listed position, with a row for each direction of the field. An element's sites are numbered in the structure's order.", "The listed frequencies are harmonic, at Γ and transverse, with each degenerate set given once. Stability away from Γ wasn't calculated.", "The remaining notes are on the crystal's structure and ground state.", "r²SCAN+U can choose the wrong magnetic order, or give one to a crystal that really has none."], "caution": "Some of these results are doubtful; see the notes after them.", "structure": {"cell": {"a": 5.452, "b": 12.643, "c": 5.449}, "sites": [["Sr", "4i", 0, 0.3531, 0], ["Sr", "4j", 0, 0.1448, 0.5], ["Cr", "2a", 0, 0, 0], ["Ru", "2c", 0.5, 0, 0.5], ["O", "4i", 0, 0.1599, 0], ["O", "4j", 0, 0.3409, 0.5], ["O", "8o", 0.2504, 0, 0.2515]], "relaxed_in": "r²SCAN+U (U = 1 eV on Cr)", "starting_structure": "a guess, made by putting other elements into another crystal's structure, and relaxing or resizing it with learned potentials"}, "values": {"static_permittivity": 16.4, "electronic_permittivity": 5.1, "ionic_permittivity": 11.3, "refractive_index": 2.26, "principal_refractive_indices": [2.099, 2.33, 2.335], "birefringence": 0.235, "reflectance_below_the_gap": 0.149, "electronic_polarisability_Å3_per_formula_unit": 25.9, "static_permittivity_tensor": [[18.4, 0, 0], [0, 12.9, 0], [0, 0, 17.9]], "electronic_permittivity_tensor": [[5.45, 0, 0], [0, 4.41, 0], [0, 0, 5.43]], "born_charges_e": [{"site": "Sr1", "mean": 2.47, "tensor": [[2.14, 0, 0], [0, 2.66, 0], [0, 0, 2.62]]}, {"site": "Sr2", "mean": 2.54, "tensor": [[2.67, 0, 0], [0, 2.79, 0], [0, 0, 2.15]]}, {"site": "Cr", "mean": 3.01, "tensor": [[2.92, 0, 0], [0, 3.18, 0], [0, 0, 2.93]]}, {"site": "Ru", "mean": 6.98, "tensor": [[8.17, 0, 0], [0, 4.73, 0], [0, 0, 8.04]]}, {"site": "O1", "mean": -2.34, "tensor": [[-1.89, 0, 0], [0, -3.25, 0], [0, 0, -1.88]]}, {"site": "O2", "mean": -2.5, "tensor": [[-1.9, 0, 0], [0, -3.71, 0], [0, 0, -1.9]]}, {"site": "O3", "mean": -2.58, "tensor": [[-3.28, 0, -1.63], [0, -1.22, 0], [-1.67, 0, -3.24]]}], "infrared_active_frequencies_cm-1": [119, 136, 144, 156, 160, 199, 237, 260, 263, 282, 292, 362, 363, 388, 396, 398, 455, 477, 630, 630], "permittivity_that_each_adds": [0.03, 0.6, 0.0, 2.26, 1.57, 0.93, 0.2, 0.4, 0.04, 0.23, 0.07, 0.85, 0.82, 0.09, 0.06, 1.4, 0.0, 0.45, 0.65, 0.65], "other_optical_frequencies_cm-1": [105, 115, 120, 126, 129, 155, 168, 204, 212, 261, 263, 339, 381, 390, 439, 487, 557, 705, 788], "highest_polar_longitudinal_frequency_cm-1": 763}, "ground_state": {"method": "r²SCAN+U", "program": "dft", "energy_above_hull_meV_per_atom": 0, "magnetic_order": "ferrimagnetic"}, "notes_on_the_results": {"notes": ["Of the 11.3 that the ions add to the mean permittivity, 2.26 comes from the vibration at 156 cm⁻¹ (kinetic energy 48% Sr, 25% O, 15% Ru and 11% Cr), 1.57 from that at 160 cm⁻¹ (61% Sr, 18% O and 11% Ru) and 1.40 from that at 398 cm⁻¹ (63% O, 26% Cr and 11% Ru). The lowest vibration that adds 0.1 or more is at 136 cm⁻¹ (78% Sr, 11% Ru and 10% O), and adds 0.60. The polar vibrations' mean frequency, weighted by what each adds and taken over inverse squares, is 212 cm⁻¹.", "The lowest optical vibration's kinetic energy is 72% Sr and 28% O, and the highest one's 100% O.", "Where the gap without exact exchange is narrow or closed, as it is here, HSE06's electronic permittivity can be far off.", "Whether it has a gap depends on its magnetic state, since it is a metal in at least one other that was tried.", "The structure's symmetry forbids piezoelectricity.", "For comparison, the crystal was relaxed again and calculated wholly in PBEsol, with a U of 2.8 eV on Cr and 3.5 eV on Ru. Its volume there is 1.8% smaller. Its gap on the k-mesh is then 0.69 eV. That gives a mean electronic permittivity of 7.44 and a static one of 19.3, with the lowest vibration at 96 cm⁻¹. That relaxation, and any run in PBEsol with phonons or Berry phases, count in this record's times, but not in its values.", "The remaining notes are on the crystal's structure and ground state.", "The crystal has moments on Ru, which has no U, and in our tests on such compounds the gap in r²SCAN+U was typically a third of HSE06's.", "The ground state leaves out spin–orbit coupling, which is strong on Ru, and can change or remove the moments, and with them the order and any gap."]}, "run_times": {"this_property": ["r²SCAN+U finite-difference Γ-point phonons with their ground state (14 atoms, 120 k-points, spin-polarised): 6.1 min on 16 vCPUs (Intel Xeon).", "r²SCAN+U single point with Berry-phase polarisation, 21 runs (14 atoms, 7×7×7 k-mesh, spin-polarised): 10 s to 1.8 min each on 16 vCPUs, summing to 14 min.", "HSE06 single point (14 atoms, 48 k-points, spin-polarised): 43 s on 16 vCPUs (Intel Xeon).", "HSE06 DFPT permittivity and Born charges with their ground state (14 atoms, 48 k-points, further k-points of its own for the field's response, spin-polarised): 5.6 min on 32 vCPUs (Intel Xeon).", "PBEsol+U single point, 3 runs (14 atoms, spin-polarised): from 16 s (75 k-points) to 47 s (256 k-points) on 4 vCPUs (Intel Xeon), summing to 97 s.", "PBEsol+U relaxation (14 atoms, 120 k-points, spin-polarised, 6 steps): 7 s on 16 vCPUs (AMD EPYC).", "PBEsol+U single point with band energies, 2 runs (14 atoms, 200 k-points, spin-polarised): 6 s (bands at 56 k-points) and 9 s (bands at 134 k-points) on 16 vCPUs (AMD EPYC).", "PBEsol+U DFPT Γ-point phonons, permittivity and Born charges with their ground state (14 atoms, 200 k-points, further k-points of its own for the field's response, spin-polarised): 3.5 min on 16 vCPUs (Intel Xeon).", "Together these used 9.7 vCPU-hours."]}}